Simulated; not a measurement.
{"formula": "Cu3Mo2O9", "space_group": "Pnma", "property": "surface energy and band edges", "of": {"face": "(1 0 1)", "termination": "2 O (out of 3 O), with Cu at 0.22 Å, 2 O (out of 3 O) at 0.72 Å, Mo (out of MoO) at 0.98 Å, O (out of MoO) at 1.22 Å, O (out of 3 O) at 1.53 Å, Mo at 1.74 Å, O (out of 3 O) at 2.15 Å and O at 2.34 Å beneath it as cut"}, "method": {"name": "r²SCAN on a slab, with HSE06 for the band edges that are marked so", "program": "dft", "known_error": "Magnets with a gap are untested, and on ten faces of other crystals ionisation energies were on average 0.8 eV too low in r²SCAN and 0.4 eV off in HSE06, and up to 1.7 and 1.1 too low."}, "notes": ["The slab was started in the crystal's magnetic order, and no other was tried at the face.", "The band edges are the crystal's own, and leave out the face's states in the gap.", "The moments are sizes, for each element's outermost atoms, however deep those lie. Each is within a sphere whose radius is about 0.4 of its atom's shortest bond, so a change in that bond at the face changes the value by that alone.", "The cut isn't flat, but goes round some atoms.", "The slab's atoms weren't shaken in DFT, so any distortion that orders the orbitals at the face may have been missed. In our tests with a U on six faces whose ions have a choice of orbitals, shaking lowered two surface energies, by 12 and 23%.", "The slab is bare and stoichiometric. A learned potential (PET-OMat) chose its cut and starting positions, from which r²SCAN relaxed it, with its middle held. A reconstruction may have been missed.", "The remaining notes are on the crystal's structure and ground state.", "A real form can lie above another if it is made at high pressure or temperature. DFT can also misrank two forms, as r²SCAN puts rutile above anatase, and hcp Co above bcc.", "r²SCAN can choose the wrong magnetic order, or give one to a crystal that really has none."], "caution": "The crystal's structure or ground state is in some doubt; see the notes after the results.", "values": {"surface_energy_J_per_m2": 0.36, "ionisation_energy_eV": 7.18, "electron_affinity_eV": 5.97, "ionisation_energy_hse06_eV": 8.38, "electron_affinity_hse06_eV": 4.93, "gap_at_face_eV": 0.49, "filled_surface_states_above_valence_top_eV": 0.49, "empty_surface_states_below_conduction_bottom_eV": 0.24, "tensile_surface_stress_averaged_over_directions_N_per_m": 0.3, "outer_atoms_move_out_from_slab_middle_A": {"O": -0.03}, "moment_within_spheres_of_topmost_atoms_μB": {"Cu": 0.67}, "their_moment_within_spheres_in_the_crystal_μB": {"Cu": 0.68}}, "structure": {"cell": {"a": 7.777, "b": 6.835, "c": 14.597}, "sites": [["Cu", "4a", 0, 0, 0], ["Cu", "4c", 0.1561, 0.25, 0.1344], ["Cu", "4c", 0.3023, 0.25, 0.9327], ["Mo", "4c", 0.138, 0.25, 0.3813], ["Mo", "4c", 0.2493, 0.25, 0.6582], ["O", "4c", 0.0435, 0.25, 0.6069], ["O", "4c", 0.0932, 0.25, 0.0066], ["O", "4c", 0.1761, 0.25, 0.2624], ["O", "4c", 0.2232, 0.25, 0.7748], ["O", "4c", 0.4185, 0.25, 0.0976], ["O", "8d", 0.1279, 0.5373, 0.1231], ["O", "8d", 0.2312, 0.0358, 0.4309]], "relaxed_in": "r²SCAN", "starting_structure": "a measured one from the Crystallography Open Database", "slab": {"atoms": 168, "thickness_A": 20.6, "surface_cell": {"a": 6.84, "b": 16.54, "gamma": 90.0}}}, "ground_state": {"method": "r²SCAN", "program": "dft", "energy_above_hull_meV_per_atom": 10, "magnetic_order": "antiferromagnetic"}, "notes_on_the_results": {"notes": ["The cut breaks 8.8 Cu–O (1.95 to 2.34 Å) bonds per nm², besides 3.5 Cu–O (2.57 Å) contacts, for the two new faces together.", "The remaining notes are on the crystal's structure and ground state.", "Another structure of this formula, one from the Materials Project in space group P-1, lies 7 meV per atom below the crystal.", "In its magnetic order, a distortion shifts atoms by up to 0.01 Å, which is averaged out in the structure that is given.", "Without a U, the gap in r²SCAN of a compound with moments on an open d shell can be several times too narrow."]}, "run_times": {"this_property": ["The learned potential PET-OMat, first guess at the structure, which DFT may not use (56 atoms): 13 s on 4 vCPUs (Intel Xeon).", "The learned potential PET-OMat, screening and relaxations of candidate slabs, 5 runs: from 11 s (at most 96 atoms) to 17 min (at most 200 atoms, 11 faces) on 16 vCPUs, summing to 28 min.", "r²SCAN relaxation in a fixed cell, 5 runs (spin-polarised, cell with vacuum): from 1.8 min (56 atoms, 9 k-points, 9 steps) to 17 min (168 atoms, 8 k-points, 11 steps) on 16 vCPUs (AMD EPYC), summing to 32 min.", "r²SCAN relaxation in a fixed cell (168 atoms, 8 k-points, spin-polarised, cell with vacuum, 7 steps): 7.6 min on 32 vCPUs (AMD EPYC).", "r²SCAN single point, 11 runs (spin-polarised): from 30 s (56 atoms, 4 k-points, cell with vacuum) to 9.5 min (168 atoms, 10 k-points, cell with vacuum) on 16 vCPUs (AMD EPYC), summing to 33 min.", "r²SCAN single point with band energies, 4 runs (spin-polarised): from 28 s (56 atoms, 12 k-points, bands at 1 k-point) to 20 min (168 atoms, 10 k-points, bands at 17 k-points, cell with vacuum) on 16 vCPUs (AMD EPYC), summing to 41 min.", "HSE06 single point with band energies (56 atoms, 8 k-points, bands at 1 k-point, spin-polarised): 2.1 min on 32 vCPUs (AMD EPYC).", "HSE06 single point, 2 runs (spin-polarised, cell with vacuum): 3.0 min (56 atoms, 4 k-points) and 13 min (112 atoms, 3 k-points) on 16 vCPUs (AMD EPYC).", "Together these used 45 vCPU-hours.", "These runs were for 3 cuts of its faces together."]}}